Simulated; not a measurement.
{"film": "amorphous In–Ga–Zn oxide (In:Ga:Zn = 1:3:2)", "defect": "one added Cl", "series": "Added Cl atoms in amorphous In–Ga–Zn oxide (In:Ga:Zn = 1:3:2), from site to site", "method": "Plane-wave PAW DFT in our DFT code, at the one k-point (¼, ¼, ¼) and at the film's own fixed lattice. r²SCAN found the structures, with the middle of a smooth cutoff at 330 eV in the searches and then at 540 eV. HSE06, DD-PBE0 and HISS are single points at those structures, at 510 eV. DD-PBE0 has 1/ε∞ = 0.294 of exact exchange, by the film's calculated ε∞, and HISS is a double range-separated hybrid. An even number of electrons was relaxed without spin, and then tested for a lower magnetic state in r²SCAN, but not in the hybrids. \"HSE06, relaxed\" is no single point, but has each structure converged again in HSE06. At each charge DFT relaxed starting structures about the site. Where a first round of those gave a form of the wanted sort, with an even number of electrons, a learned potential proposed more. The lowest form of that sort was taken, which needn't be the lowest in the cell. Where hops were searched, it then settled, step by step, into any lower minimum that it reaches with its charge kept, either over less than 0.2 eV or, if that minimum is no hop away, by a way no higher than its lowest hop. The film wasn't annealed about it. Only the ion Cl⁻ was searched, between the film's atoms or in the place of an O that it pushes out. The first starts lay within about 3.5 Å of the chosen O, and were followed wherever they relaxed to. A formation energy has the Fermi level at the same method's conduction edge, counts Cl from ½Cl₂ at rest, and has Kumagai and Oba's correction for a charge's images. The edges are from a 2×2×2 mesh through Γ. Electrons that spread over more than a quarter of the atoms are the band's, and give no value. Atoms' charges and spins, lengths and harmonic wavenumbers are r²SCAN's, the last with all but the defect's own atoms held. A free energy adds the ideal gases, those atoms' modes and an O₂'s spin states, less the chosen O's three modes for each O of the film that those atoms include or replace, and no other change in the film's vibrations or edges. To see whether the glass itself had relaxed, each of r²SCAN's forms was undone and relaxed, which can miss a gain. A form one hop away wasn't, and may include one. It's the end of a hop that was recorded, and others may end lower. In, Ga and Zn count as bonded to O, F or N within 2.65, 2.35 and 2.5 Å, and to Cl within 0.35 more. Two anions are bonded within 2.1 Å, or 2.3 with Cl. A metal's count of O leaves out an added O₂. Its bond to O is broken or made if it passes that length by 0.15 Å on both sides. Coordinates are in Å from the middle of the defect's anions, or from the O that has most of a lone hole, as are a form's distances to the chosen site and to other forms. The film's change leaves out any atom that is added or taken out, with its bonds.", "film's_making": "The film is modelled by 8 cubic, periodic and stoichiometric cells of 168 atoms, with no surface and no hydrogen of their own. A learned potential cooled each from a melt, at 10 K/ps from 1,900 to 700 K, at no pressure. r²SCAN relaxed the cells to zero pressure, though a cube keeps a shear stress of about 1 GPa, and aged them: it put a vacancy (neutral, and +2) or a proton at each O, or a hydride beside each metal atom, relaxed, undid that and relaxed again, and kept any form that was over 0.04 eV lower with no O–O or metal–metal bond. A wider search can still find lower ones. A sputtered or ALD film isn't made so, and its structure may differ.", "known_errors": "At 30 sites of ten such defects in three compositions, r²SCAN's search was repeated with up to twice the starts and other random shakes. Of their 55 forms, 51 kept their energy within 0.05 eV. The other four differed by 0.3 to 0.5 eV (20 to 35% of r²SCAN's mean gap), two each way, so a search can miss a lower form. In cells four times as large, relaxed again in r²SCAN at the lower cutoff and with no new search, 55 formation energies moved by 0.13 eV, and 39 levels by 0.12 (root mean squares; both about 9% of that gap). Those of charged added O, of two holes and of two trapped electrons moved by up to 0.5. At the same structures, 16 r²SCAN levels differed in VASP by 0.04 eV, and 47 formation energies by 0.08 (root mean squares; 3 and 6% of that gap).", "lab_check": "No energy or level of this defect in an amorphous film was compared with a measurement, so those and their trends with composition are unchecked. In crystals, the enthalpies of making ZnCl₂, GaCl₃ and InCl₃ from their metals' oxides and Cl₂, with O₂ given off, were compared with measured ones, at 298 K and with r²SCAN's harmonic modes. HSE06's were 0.06 eV off for each Cl (a root mean square; 25% of these small enthalpies), within our bar of 0.2 eV, r²SCAN's 28%, DD-PBE0's 24% and HISS's 9%. HSE06's changes between metals were off by 12% of the measured changes, within our bar of 50%. None has dispersion, which would lower these open crystals, so errors may cancel there. HSE06's gap of amorphous InGaZnO₄ is 21% under measured ones, and DD-PBE0's and HISS's are 8 to 9% over.", "cell": {"atoms": "In12 Ga36 Zn24 O96", "side_Å": 12.78, "film's_density_g/cm³": 5.48}, "site": "cell 3, site 142, an O that was chosen at random, apart from its cell's others", "cell's_gap_eV": {"r²SCAN": 1.78, "HSE06": 2.94, "DD-PBE0": 4.08, "HISS": 3.87, "HSE06, relaxed": 3.0}, "calculated_static_permittivity_in_the_correction": 11.3, "charges": [{"charge": "−1", "starting_structures": "45", "it_is": "a chloride ion", "its_anions": [{"atom": "Cl", "its_metals_(and_how_many_O_each_has)": "Zn at 2.52 Å (4 O), Ga at 2.59 Å (4 O), Ga at 2.64 Å (5 O), In at 2.93 Å (6 O)", "Bader_charge_e": -0.69}], "from_the_chosen_site_Å": 4.0, "film's_change": {"furthest_move": "O by 0.94 Å", "move_over_0.5_Å": "3 O and 2 Zn", "bonds_broken": "3 Zn–O", "bonds_made": "1 In–O, 2 Ga–O and 2 Zn–O"}, "atoms_within_3.5_Å_xyz": "Cl 0.00 0.00 0.00; Zn 0.30 2.25 -1.09; Ga 0.30 -0.58 -2.51; Ga 2.60 -0.05 -0.43; O -2.53 0.38 1.25; In 0.72 -2.27 1.70; O -0.26 1.20 -2.74; O 2.22 1.54 -1.36; O 1.93 -1.36 -1.89; O 2.57 -1.36 0.90; O -0.21 1.79 2.59; O 0.23 -3.15 -0.29; Ga -1.79 2.02 1.72; O -1.18 -1.64 -2.51; O -1.47 -2.26 1.86; O 2.82 1.37 1.23", "its_own_atoms'_wavenumbers_cm⁻¹": [233, 198, 160], "formation_energy_eV": {"r²SCAN": -1.43, "HSE06": -1.28, "DD-PBE0": -1.84, "HISS": -1.84, "HSE06, relaxed": -1.32}, "of_which_the_images'_correction_in_r²SCAN_eV": 0.13, "to_add_for_a_free_energy_eV": {"against": "1 bar of Cl₂", "100 °C": 0.34}}], "notes": ["At charge −1, the film doesn't go back once the defect is undone, but in r²SCAN stays 0.28 eV over where it began."], "note_on_the_runs": "A run of rough relaxations has up to four, with the time of all and the steps of the longest.", "run_times": ["rough r²SCAN relaxations of a search, in our DFT code, 13 runs (168 to 169 atoms): 67 to 934 s each on 4 vCPUs (AMD EPYC, Intel Xeon).", "relaxations with a learned potential, and not DFT (169 atoms): 8 s on one shared H100.", "r²SCAN relaxation and single point, in our DFT code, 3 runs (168 to 169 atoms): 247 to 650 s each on 8 vCPUs (AMD EPYC, Intel Xeon).", "single points in HSE06, DD-PBE0, HISS, with the search for lower states, in our DFT code (169 atoms): 45 s on one H100.", "HSE06 relaxation and single point, in our DFT code (169 atoms): 32 s on one H100.", "r²SCAN force constants by finite differences, in our DFT code, 2 runs (168 to 169 atoms): 184 to 247 s each on 8 vCPUs (AMD EPYC).", "the molecule Cl₂ in each method, with its modes, in our DFT code (2 atoms): 507 s on 8 vCPUs (Intel Xeon).", "rough r²SCAN relaxations of a search, in our DFT code (168 atoms): 55 s on 8 vCPUs (AMD EPYC).", "single points in HSE06, DD-PBE0, HISS, with the search for lower states, in our DFT code (168 atoms): 39 s on one H200.", "HSE06 relaxation and single point, in our DFT code (168 atoms): 19 s on one H200.", "single points in r²SCAN, HSE06, DD-PBE0, HISS, with the search for lower states, in our DFT code (168 atoms): 130 s on one H200.", "single points in HSE06, with the search for lower states, in our DFT code (168 atoms): 36 s on one H200."]}